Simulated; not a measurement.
{"material": "amorphous Hf₀.₆Tb₀.₄O₁.₈ on monolayer WSe₂", "family": "amorphous insulators on monolayer channels", "design": {"channel": "WSe2", "host": "Hf", "guest": "Tb", "share": 0.4, "nitrogen": 0}, "what": "one periodic stack of amorphous Hf₀.₆Tb₀.₄O₁.₈ and monolayer WSe₂, with two interfaces", "formula": "Hf24Tb16W12H8O76Se24", "method": "A stack is periodic, with one perfect trigonal prismatic sheet of 12 formula units between the two faces of a film of the insulator. The film was melted and quenched alone by the learned potential PET-MAD, with every mass set to 25 u, and four hydrogens on each face, which extra anions balance (two H₂O in an oxide). Restraints kept it within 21 Å, the anions apart, and each hydrogen on an anion near its face. That potential, with D3's dispersion, laid the sheet on the film and set the stack's height. Then r²SCAN+rVV10 relaxed its atoms for up to about eight steps at Γ, and r²SCAN at one other k-point lined up the sheet and the film's middle by the potentials at their atoms. The insulator's edges are medians over 6 cells of the glass alone, which PET-MAD quenched and r²SCAN relaxed. They are from PBE0 with 1/ε∞ of exact exchange, in one snapshot of PET-MAD's zero-point and 300 K vibrations. The sheet is cut from the 2H crystal, as r²SCAN+rVV10 relaxes that. Its edges are the free sheet's in HSE06, each moved as spin–orbit coupling moves r²SCAN's. The code is our DFT code, but for the crystal, the spin–orbit shifts and the glass's ε∞, which are VASP's.", "check_against_measurements": {"summary": "This method failed its check, against 20 barriers for holes by photoemission on MoS₂ and WS₂ of one or more layers. A change of insulator was 1.31 eV off (root mean square), where 0.5 was allowed and predicting no change gives 1.28. The values were 1.0 eV off, and the worst, one each of TiO₂ and ZnO, 2.5 eV. Three changes of channel on silica were 0.95 eV off, against 0.57. Six conduction edges by internal photoemission were from 0.4 eV too low to 1.4 eV too high. These figures are from before hydrogen was tethered to the anions in the melt. The channel's gap, which the barrier for electrons subtracts, is unchecked, as are the density, the permittivity and the bonds.", "properties": {}}, "known_limit": "Where our DFT code holds a lanthanide's 4f shell in the core, it uses pslibrary's PAW files with an added f projector. That projector was set by agreement with VASP, so a repeat in VASP isn't wholly independent.", "caveats": ["The barriers rest on the dipoles of the film's faces, which the potential and the assumed amount of hydrogen set, and the standard errors leave that out. The potential feels no long-range field, and nothing keeps a film unpolarised. So a stack's barriers are for the film's middle, between faces whose own can differ by 2 eV. An insulator that is grown on a sheet may meet it quite differently, and its screening of the sheet's gap isn't included.", "A stack has a gap if r²SCAN gives it over 0.3 eV at its one k-point. The others are averaged in, and the mean is unsound if they are the majority.", "The learned potential treated Tb as Y. DFT has Tb with its 4f shell in the core, so the edges leave out any 4f levels.", "By our own rule, a cell is partly crystallised if its cations' strongest Bragg peak is over half a perfect crystal's. Glassy ones have 0.15 to 0.4 of it, and some lie between.", "The hybrid's gaps of these glasses can miss those of real films by about 2 eV either way. Silica's is 9.9 eV against a measured 8.9 (Afanas'ev and Stesmans, 2000).", "The quick quench leaves defects in some films, such as molecules of water, or silicon with under four anions."], "this_stack": {"electron_barrier_ev": 2.679, "hole_barrier_ev": 1.575, "r2scan_gap_at_one_k_point_ev": 2.265}, "mean_of_all_stacks": {"electron_barrier_ev": 2.242, "hole_barrier_ev": 2.011, "percent_with_a_gap": 100.0}, "partly_crystallised": false, "strongest_bragg_peak_of_the_cations": 0.256, "closest_pair_across_without_hydrogen": {"atoms": "Se–Tb", "angstrom": 2.96}, "hydrogens_on_no_anion": 0, "oxygens_with_two_or_more_hydrogens": 1, "quench_ps": 14.1, "structure_from_learned_potential": {"lattice_angstrom": [[11.424, 0.0, 0.0], [-5.712, 9.894, 0.0], [0.0, 0.0, 22.798]], "sites_fractional": [["W", 0.1799, 0.6573, 0.0731], ["Se", 0.8457, 0.3237, 0.001], ["Se", 0.8461, 0.3245, 0.147], ["W", 0.3487, 0.9924, 0.0741], ["Se", 0.0123, 0.6569, 0.001], ["Se", 0.0131, 0.6569, 0.1468], ["W", 0.1787, 0.1596, 0.0747], ["Se", 0.8456, 0.8242, 0.0019], ["Se", 0.8452, 0.8235, 0.1471], ["W", 0.3442, 0.4889, 0.0729], ["Se", 0.0123, 0.1576, 0.0009], ["Se", 0.0122, 0.158, 0.1479], ["W", 0.5135, 0.8254, 0.0734], ["Se", 0.1785, 0.4898, 0.0001], ["Se", 0.1799, 0.492, 0.1462], ["W", 0.5128, 0.3238, 0.0743], ["Se", 0.1812, 0.9933, 0.0034], ["Se", 0.1795, 0.9907, 0.1467], ["W", 0.6802, 0.6553, 0.0738], ["Se", 0.3461, 0.3233, 0.0006], ["Se", 0.3462, 0.3251, 0.1474], ["W", 0.8462, 0.9919, 0.0745], ["Se", 0.5131, 0.657, 0.0007], ["Se", 0.5121, 0.6555, 0.1445], ["W", 0.6791, 0.1575, 0.0744], ["Se", 0.3482, 0.8251, 0.0007], ["Se", 0.3447, 0.8244, 0.1454], ["W", 0.8448, 0.4899, 0.0739], ["Se", 0.5141, 0.1583, 0.001], ["Se", 0.5126, 0.1576, 0.1478], ["W", 0.0117, 0.8233, 0.0746], ["Se", 0.6786, 0.4888, 0.0007], ["Se", 0.6797, 0.4901, 0.1473], ["W", 0.0125, 0.324, 0.074], ["Se", 0.6802, 0.9916, 0.0011], ["Se", 0.6785, 0.9904, 0.1473], ["O", 0.207, 0.4258, 0.289], ["O", 0.7896, 0.0721, 0.8042], ["O", 0.0984, 0.4784, 0.7554], ["Hf", 0.8495, 0.0095, 0.6395], ["Tb", 0.2996, 0.478, 0.7724], ["Hf", 0.3594, 0.4747, 0.6147], ["Hf", 0.8134, 0.9613, 0.4006], ["O", 0.8744, 0.206, 0.6224], ["O", 0.2144, 0.0767, 0.2766], ["Hf", 0.8931, 0.7577, 0.548], ["O", 0.4776, 0.9626, 0.5946], ["O", 0.3189, 0.1454, 0.3913], ["O", 0.6426, 0.5781, 0.8611], ["Tb", 0.4277, 0.5544, 0.2778], ["O", 0.6451, 0.3191, 0.6356], ["Tb", 0.7805, 0.2496, 0.4244], ["O", 0.3711, 0.3904, 0.5361], ["O", 0.1764, 0.0414, 0.8422], ["O", 0.8601, 0.3149, 0.5175], ["O", 0.4969, 0.6758, 0.3572], ["Hf", 0.997, 0.3397, 0.6885], ["O", 0.5612, 0.516, 0.6113], ["Tb", 0.6679, 0.195, 0.7809], ["Tb", 0.113, 0.8374, 0.6842], ["O", 0.5232, 0.8621, 0.8513], ["O", 0.2607, 0.6873, 0.3541], ["O", 0.9684, 0.1457, 0.7089], ["Hf", 0.1122, 0.016, 0.4384], ["O", 0.1921, 0.3772, 0.6711], ["O", 0.0196, 0.0547, 0.3733], ["Hf", 0.3501, 0.2005, 0.8088], ["O", 0.7346, 0.4282, 0.4455], ["O", 0.2939, 0.782, 0.5056], ["Hf", 0.8417, 0.6146, 0.4133], ["O", 0.9996, 0.6766, 0.4744], ["O", 0.7061, 0.5434, 0.7076], ["Tb", 0.9758, 0.1946, 0.5312], ["O", 0.3975, 0.3892, 0.8371], ["O", 0.9697, 0.644, 0.7257], ["Tb", 0.6801, 0.1629, 0.5781], ["Hf", 0.2737, 0.4485, 0.477], ["Tb", 0.0155, 0.5223, 0.5377], ["O", 0.5326, 0.991, 0.7507], ["O", 0.8723, 0.1238, 0.4483], ["Hf", 0.8333, 0.4899, 0.6649], ["Tb", 0.2002, 0.2346, 0.3236], ["Tb", 0.7947, 0.6429, 0.795], ["O", 0.2022, 0.3678, 0.3989], ["O", 0.4262, 0.3707, 0.3109], ["O", 0.0616, 0.7869, 0.5852], ["O", 0.969, 0.6563, 0.8432], ["O", 0.3814, 0.9183, 0.4048], ["Hf", 0.112, 0.6413, 0.7976], ["O", 0.1569, 0.4193, 0.5475], ["Hf", 0.6414, 0.8867, 0.7806], ["Tb", 0.6303, 0.6874, 0.6773], ["O", 0.9945, 0.4788, 0.6332], ["Hf", 0.5472, 0.3644, 0.3724], ["O", 0.4704, 0.7105, 0.7448], ["O", 0.1614, 0.1859, 0.4891], ["O", 0.4726, 0.2197, 0.5239], ["O", 0.254, 0.0036, 0.4978], ["O", 0.1411, 0.5381, 0.4486], ["Hf", 0.1202, 0.4709, 0.3591], ["Hf", 0.1896, 0.7393, 0.4263], ["O", 0.5982, 0.0741, 0.4879], ["O", 0.5686, 0.316, 0.7699], ["O", 0.1853, 0.2409, 0.7744], ["O", 0.8272, 0.5539, 0.5792], ["Hf", 0.5175, 0.3543, 0.6889], ["O", 0.2392, 0.5828, 0.8425], ["O", 0.6637, 0.8505, 0.4596], ["O", 0.2533, 0.8102, 0.7549], ["Hf", 0.4711, 0.8504, 0.3386], ["O", 0.715, 0.5148, 0.3416], ["O", 0.9337, 0.3354, 0.3584], ["Tb", 0.9843, 0.0501, 0.7946], ["Hf", 0.2864, 0.9998, 0.329], ["O", 0.4345, 0.6337, 0.4834], ["O", 0.7851, 0.7604, 0.3866], ["O", 0.6734, 0.9699, 0.3524], ["Hf", 0.3939, 0.9133, 0.8236], ["Hf", 0.2811, 0.1743, 0.5541], ["O", 0.5696, 0.2016, 0.3879], ["O", 0.6643, 0.644, 0.2662], ["O", 0.2523, 0.031, 0.6171], ["O", 0.6761, 0.9149, 0.685], ["O", 0.5006, 0.4533, 0.4352], ["O", 0.4568, 0.6844, 0.6148], ["O", 0.4563, 0.1048, 0.8405], ["O", 0.8256, 0.3384, 0.722], ["Hf", 0.2726, 0.8879, 0.5717], ["Tb", 0.5302, 0.8393, 0.5301], ["Tb", 0.432, 0.8297, 0.6787], ["O", 0.4417, 0.4812, 0.7053], ["Hf", 0.4493, 0.0902, 0.4542], ["Hf", 0.592, 0.6636, 0.4283], ["O", 0.0619, 0.1139, 0.6037], ["O", 0.4676, 0.7643, 0.2579], ["O", 0.0013, 0.6057, 0.3662], ["Tb", 0.0794, 0.8544, 0.8907], ["O", 0.1351, 0.8745, 0.3848], ["O", 0.756, 0.7998, 0.7631], ["O", 0.242, 0.7691, 0.6395], ["O", 0.7345, 0.6444, 0.4885], ["O", 0.0567, 0.9793, 0.7193], ["O", 0.3421, 0.2823, 0.6312], ["O", 0.8224, 0.8169, 0.6165], ["O", 0.9018, 0.8701, 0.8613], ["O", 0.2249, 0.798, 0.8683], ["O", 0.9531, 0.9102, 0.4878], ["Tb", 0.6121, 0.4437, 0.5319], ["O", 0.7447, 0.9987, 0.5664], ["O", 0.3431, 0.1724, 0.723], ["Hf", 0.1705, 0.1714, 0.6853], ["O", 0.4117, 0.956, 0.2889], ["H", 0.0105, 0.641, 0.3271], ["H", 0.6917, 0.5915, 0.2945], ["H", 0.4374, 0.8025, 0.2279], ["H", 0.7073, 0.7328, 0.2837], ["H", 0.494, 0.4561, 0.8473], ["H", 0.2941, 0.6416, 0.8736], ["H", 0.6243, 0.6016, 0.899], ["H", 0.8179, 0.8389, 0.8819]]}, "structure_after_r2scan": {"lattice_angstrom": [[11.424, 0.0, 0.0], [-5.712, 9.894, 0.0], [0.0, 0.0, 22.798]], "sites_fractional": [["W", 0.2052, 0.6556, 0.0706], ["Se", 0.8715, 0.3221, 0.9992], ["Se", 0.8717, 0.322, 0.1459], ["W", 0.3736, 0.9906, 0.0714], ["Se", 0.037, 0.6546, 0.9987], ["Se", 0.0396, 0.6555, 0.1454], ["W", 0.2043, 0.1568, 0.0733], ["Se", 0.8702, 0.8213, 0.0005], ["Se", 0.8716, 0.8214, 0.1463], ["W", 0.3702, 0.4879, 0.0713], ["Se", 0.0378, 0.1553, 0.9993], ["Se", 0.038, 0.1564, 0.1467], ["W", 0.5388, 0.8233, 0.0713], ["Se", 0.2042, 0.4876, 0.9977], ["Se", 0.2054, 0.4908, 0.1449], ["W", 0.5384, 0.3219, 0.0728], ["Se", 0.207, 0.9925, 0.0006], ["Se", 0.2065, 0.9893, 0.1458], ["W", 0.7046, 0.6531, 0.073], ["Se", 0.3714, 0.3211, 0.999], ["Se", 0.3714, 0.3232, 0.1462], ["W", 0.8717, 0.9894, 0.0731], ["Se", 0.5384, 0.6552, 0.9989], ["Se", 0.5368, 0.6549, 0.1441], ["W", 0.7051, 0.1553, 0.0725], ["Se", 0.3731, 0.8233, 0.9974], ["Se", 0.3701, 0.8233, 0.1425], ["W", 0.8708, 0.4884, 0.0727], ["Se", 0.5406, 0.1574, 0.9986], ["Se", 0.5381, 0.1549, 0.1461], ["W", 0.0388, 0.8223, 0.073], ["Se", 0.7044, 0.4872, 0.9993], ["Se", 0.7048, 0.4878, 0.1467], ["W", 0.0386, 0.3225, 0.0723], ["Se", 0.7064, 0.9898, 0.9986], ["Se", 0.7037, 0.988, 0.146], ["O", 0.2016, 0.4247, 0.2887], ["O", 0.7793, 0.0739, 0.8048], ["O", 0.0848, 0.4772, 0.7574], ["Hf", 0.8426, 0.0124, 0.6406], ["Tb", 0.2913, 0.483, 0.7719], ["Hf", 0.3501, 0.4764, 0.6144], ["Hf", 0.8072, 0.9603, 0.4017], ["O", 0.8679, 0.2078, 0.6227], ["O", 0.2101, 0.0732, 0.2762], ["Hf", 0.8835, 0.7578, 0.5483], ["O", 0.4679, 0.9646, 0.5951], ["O", 0.3104, 0.1448, 0.392], ["O", 0.6423, 0.5793, 0.8678], ["Tb", 0.4245, 0.5555, 0.2793], ["O", 0.6361, 0.3217, 0.6337], ["Tb", 0.7728, 0.2474, 0.4237], ["O", 0.3647, 0.3886, 0.5365], ["O", 0.1718, 0.0481, 0.8448], ["O", 0.8545, 0.3166, 0.5171], ["O", 0.4905, 0.6752, 0.3585], ["Hf", 0.9891, 0.3414, 0.689], ["O", 0.5517, 0.5185, 0.611], ["Tb", 0.661, 0.1983, 0.7837], ["Tb", 0.0991, 0.8364, 0.6836], ["O", 0.5096, 0.8667, 0.8516], ["O", 0.2542, 0.685, 0.3541], ["O", 0.9627, 0.1491, 0.7097], ["Hf", 0.1056, 0.0162, 0.4387], ["O", 0.1856, 0.381, 0.6731], ["O", 0.0125, 0.0538, 0.3736], ["Hf", 0.3443, 0.2093, 0.8098], ["O", 0.7234, 0.4262, 0.4443], ["O", 0.2825, 0.7803, 0.5061], ["Hf", 0.8338, 0.6138, 0.413], ["O", 0.9915, 0.6752, 0.4736], ["O", 0.6994, 0.5454, 0.7039], ["Tb", 0.9689, 0.196, 0.5322], ["O", 0.3909, 0.3984, 0.8388], ["O", 0.9587, 0.641, 0.7262], ["Tb", 0.6714, 0.1644, 0.5779], ["Hf", 0.2678, 0.4459, 0.4771], ["Tb", 0.0126, 0.5259, 0.538], ["O", 0.5241, 0.995, 0.7509], ["O", 0.8656, 0.1232, 0.4489], ["Hf", 0.8253, 0.489, 0.6636], ["Tb", 0.1946, 0.233, 0.324], ["Tb", 0.7757, 0.6248, 0.7939], ["O", 0.1983, 0.3675, 0.3985], ["O", 0.4219, 0.3704, 0.3119], ["O", 0.0532, 0.7898, 0.5844], ["O", 0.9576, 0.657, 0.8432], ["O", 0.3745, 0.9156, 0.4055], ["Hf", 0.1025, 0.6441, 0.7978], ["O", 0.1547, 0.4216, 0.5492], ["Hf", 0.6313, 0.8869, 0.7821], ["Tb", 0.6216, 0.6902, 0.6776], ["O", 0.9885, 0.4805, 0.6336], ["Hf", 0.5418, 0.3631, 0.3738], ["O", 0.4591, 0.7123, 0.7457], ["O", 0.1542, 0.1868, 0.4893], ["O", 0.4648, 0.2167, 0.5246], ["O", 0.2454, 0.0042, 0.4984], ["O", 0.1349, 0.5354, 0.4486], ["Hf", 0.1147, 0.4689, 0.3591], ["Hf", 0.1814, 0.7368, 0.4262], ["O", 0.5898, 0.0719, 0.4881], ["O", 0.5667, 0.3309, 0.7719], ["O", 0.182, 0.2446, 0.7752], ["O", 0.821, 0.5554, 0.5786], ["Hf", 0.5108, 0.3586, 0.6885], ["O", 0.232, 0.5891, 0.8427], ["O", 0.6573, 0.8502, 0.4608], ["O", 0.2423, 0.8127, 0.7539], ["Hf", 0.4653, 0.849, 0.3402], ["O", 0.7086, 0.5116, 0.3412], ["O", 0.9284, 0.3335, 0.3572], ["Tb", 0.9787, 0.0581, 0.7968], ["Hf", 0.2819, 0.9988, 0.3299], ["O", 0.4267, 0.6321, 0.4847], ["O", 0.7763, 0.7585, 0.3864], ["O", 0.667, 0.9714, 0.3544], ["Hf", 0.3831, 0.9194, 0.8224], ["Hf", 0.2726, 0.1742, 0.555], ["O", 0.5594, 0.1966, 0.3877], ["O", 0.6623, 0.6409, 0.2654], ["O", 0.2429, 0.0317, 0.6185], ["O", 0.6717, 0.9177, 0.6879], ["O", 0.4927, 0.453, 0.4356], ["O", 0.4481, 0.6865, 0.616], ["O", 0.4502, 0.1118, 0.8402], ["O", 0.8137, 0.3368, 0.7207], ["Hf", 0.2637, 0.8885, 0.5721], ["Tb", 0.5214, 0.8398, 0.5309], ["Tb", 0.4219, 0.8325, 0.6792], ["O", 0.4351, 0.4839, 0.7055], ["Hf", 0.4412, 0.0883, 0.4551], ["Hf", 0.5849, 0.663, 0.4305], ["O", 0.0557, 0.1153, 0.605], ["O", 0.4652, 0.7654, 0.2583], ["O", 0.9948, 0.6036, 0.3665], ["Tb", 0.0669, 0.857, 0.8908], ["O", 0.1288, 0.8742, 0.3854], ["O", 0.7361, 0.7879, 0.7678], ["O", 0.2303, 0.7671, 0.6387], ["O", 0.7266, 0.6437, 0.4883], ["O", 0.0502, 0.9831, 0.7218], ["O", 0.3348, 0.2843, 0.6319], ["O", 0.8178, 0.8198, 0.6176], ["O", 0.8943, 0.8818, 0.8636], ["O", 0.2152, 0.8024, 0.8676], ["O", 0.9447, 0.9096, 0.4873], ["Tb", 0.6037, 0.4414, 0.5331], ["O", 0.7362, 0.9992, 0.5678], ["O", 0.3398, 0.1766, 0.7245], ["Hf", 0.1645, 0.1729, 0.6864], ["O", 0.4043, 0.9512, 0.2892], ["H", 0.002, 0.6334, 0.3264], ["H", 0.6876, 0.5842, 0.2924], ["H", 0.4326, 0.8099, 0.2326], ["H", 0.7093, 0.7281, 0.2847], ["H", 0.4858, 0.464, 0.8506], ["H", 0.2931, 0.6537, 0.8709], ["H", 0.6271, 0.5909, 0.9081], ["H", 0.7987, 0.8222, 0.8692]]}, "definitions": "The barrier for holes is the channel's valence edge less the insulator's, and that for electrons is the insulator's conduction edge less the channel's. By our own rule, the glass's valence edge passes over one filled level for every 20 anions, which in oxides usually puts it 0.2 to 0.7 eV under the highest, and with nitrogen can put it further. Its conduction edge passes over up to as many empty levels that are spread over fewer than ten atoms.", "run_times": ["r²SCAN and HSE06 on the channel in our DFT code, 2 runs (3 to 12 atoms): 24 to 45 s each on 16 vCPUs (AMD EPYC, Intel Xeon).", "melt, quench and vibrations of the glass with PET-MAD, 6 runs (98 atoms): 1,477 to 5,778 s each on 4 vCPUs (AMD EPYC).", "r²SCAN relaxation of the glass in our DFT code, 6 runs (98 atoms): 142 to 826 s each on 16 vCPUs (AMD EPYC, Intel Xeon).", "levels of the glass in our DFT code, once with HSE06 and twice with dielectric-dependent PBE0, 6 runs (98 atoms): 425 to 675 s each on 16 vCPUs (AMD EPYC).", "melt and quench of the film with PET-MAD, 16 runs (124 atoms): 1,790 to 3,581 s each on 4 vCPUs (AMD EPYC).", "relaxation of the sheet on the film with PET-MAD and D3, 16 runs (160 atoms): 363 to 1,003 s each on 4 vCPUs (AMD EPYC).", "r²SCAN+rVV10 relaxation of the stack in our DFT code, 16 runs (160 atoms): 100 to 178 s each on 16 vCPUs (AMD EPYC, Intel Xeon)."]}